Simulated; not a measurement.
{"formula": "Cs2LiAl3F12", "space_group": "R-3m", "property": "Seebeck coefficient against doping and temperature", "of": {"carriers": "electrons"}, "method": {"name": "Boltzmann equation at a constant relaxation time, on r²SCAN's bands with spin–orbit coupling", "program": "The DFT code and BoltzTraP2 26.3.1", "known_error": "In our only tests with gaps over 1 eV in r²SCAN, on three oxides and TiCoSb, whose gaps reach 2.2 eV, it fell short of all 14 measured coefficients, typically by a third."}, "notes": ["BoltzTraP2 interpolated the bands from 43 k-points that symmetry leaves distinct, and misses further points near the edges by about 5 meV.", "Each mass is that of one parabolic band with as many electrons and the same conductivity or Seebeck coefficient.", "The values without an axis are for grains of all orientations side by side.", "While one sign of carrier conducts, the coefficient depends on how the relaxation time changes with energy, and not on its length. The second set of values has scattering in proportion to the density of states, which in doped crystals missed measurements by more, nearly always falling short, and sometimes had the wrong sign.", "The highest power factor is sought among the dopings of 10¹⁷ to 10²¹ per cm³ that give the coefficient the carriers' own sign, and leave the Fermi level within 0.5 eV of the gap.", "Doping only moves the Fermi level in the static crystal's bands, which is crude at 10²¹ per cm³. Phonon drag and polarons are left out, and whether the crystal can be so doped or so heated isn't calculated.", "The remaining notes are on the crystal's structure and ground state.", "The gap of a halide in r²SCAN is typically 25 to 35% too narrow, by our tests."], "caution": "Some of these results are doubtful; see the notes after them.", "structure": {"cell": {"a": 6.974, "c": 17.488}, "sites": [["Cs", "6c", 0, 0, 0.373], ["Li", "3a", 0, 0, 0], ["Al", "9d", 0.5, 0, 0.5], ["F", "18h", 0.1255, 0.8745, 0.1821], ["F", "18h", 0.1385, 0.8615, 0.9317]], "relaxed_in": "r²SCAN", "starting_structure": "a measured one from the Crystallography Open Database"}, "values": {"net_doping_per_cm3": [1e+18, 1e+19, 1e+20, 1e+21], "seebeck_coefficient_microvolt_per_K": {"300 K": [-405, -214, -69, null], "600 K": [-495, -300, -125, null], "900 K": [-548, -352, -167, null]}, "seebeck_coefficient_with_scattering_by_density_of_states_microvolt_per_K": {"300 K": [-356, -171, -45, null], "600 K": [-447, -253, -89, null], "900 K": [-499, -303, -124, null]}, "seebeck_coefficient_by_axis_microvolt_per_K": {"a": {"300 K": [-405, -214, -69, null], "600 K": [-495, -299, -124, null], "900 K": [-548, -351, -166, null]}, "c": {"300 K": [-405, -214, -69, null], "600 K": [-496, -300, -126, null], "900 K": [-550, -353, -169, null]}}, "conductivity_over_relaxation_time_1e18_per_ohm_m_s": {"300 K": [0.055, 0.55, 5.3, null], "600 K": [0.054, 0.54, 5.2, null], "900 K": [0.052, 0.52, 5.1, null]}, "conductivity_over_relaxation_time_by_axis_1e18_per_ohm_m_s": {"a": {"300 K": [0.054, 0.54, 5.2, null], "600 K": [0.053, 0.52, 5.1, null], "900 K": [0.051, 0.51, 5.0, null]}, "c": {"300 K": [0.058, 0.57, 5.6, null], "600 K": [0.056, 0.56, 5.5, null], "900 K": [0.055, 0.55, 5.4, null]}}, "fermi_level_above_the_conduction_band_bottom_eV": {"300 K": [-0.06, 0.01, 0.15, null], "600 K": [-0.17, -0.04, 0.13, null], "900 K": [-0.3, -0.12, 0.11, null]}, "conductivity_mass_in_electron_masses": {"300 K": [0.51, 0.51, 0.53, null], "600 K": [0.52, 0.52, 0.54, null], "900 K": [0.54, 0.54, 0.55, null]}, "seebeck_mass_in_electron_masses": {"300 K": [0.5, 0.5, 0.51, null], "600 K": [0.51, 0.51, 0.51, null], "900 K": [0.51, 0.51, 0.51, null]}, "highest_power_factor_over_relaxation_time_1e10_W_per_m_K2_s": {"300 K": 3.0, "600 K": 8.2, "900 K": 15}, "doping_at_that_power_factor_per_cm3": {"300 K": 3e+19, "600 K": 9e+19, "900 K": 2e+20}, "seebeck_coefficient_at_that_power_factor_microvolt_per_K": {"300 K": -128, "600 K": -135, "900 K": -136}, "gap_of_these_bands_eV": 8.32}, "ground_state": {"method": "r²SCAN", "program": "dft", "energy_above_hull_meV_per_atom": 0, "magnetic_order": "none"}, "notes_on_the_results": {"notes": ["The bands have a gap of 8.32 eV, against a gap of 8.32 eV without spin–orbit coupling.", "Within 0.3 eV of their bottom, the conduction bands have minima at Γ (one valley).", "A null Seebeck coefficient at one doping is where the Fermi level would lie over 0.5 eV beyond the gap, which wasn't calculated."]}, "run_times": {"this_property": ["r²SCAN+SOC single point with band energies, 3 runs (18 atoms, 50 k-points): from 8 s (bands at 3 k-points) to 19 s (bands at 52 k-points) on 16 vCPUs (AMD EPYC), summing to 41 s.", "BoltzTraP2, band interpolation and Boltzmann transport (18 atoms, 16 bands, 43 irreducible k-points): 10 s on 4 vCPUs (AMD EPYC).", "BoltzTraP2, band interpolation and search for valleys (18 atoms, 16 bands, 43 irreducible k-points): 3 s on 4 vCPUs (AMD EPYC).", "Together these used 12 vCPU-minutes."]}}